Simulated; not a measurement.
{"formula": "La5Au2O2", "space_group": "Fmmm", "property": "Bader charges", "method": {"name": "r²SCAN+rVV10, with Bader's analysis of the density", "program": "our DFT code", "known_error": "In our tests on over 100 crystals, our DFT code's and VASP's mean charges of an element differed by 0.01 e in the median, and by about 0.3 e at most, in perchlorates, where our DFT code's match a calculation with all the electrons."}, "notes": ["Sites are numbered by element in the order of the structure's list, and are given only where an element's atoms differ by 0.05 e or more.", "A Bader charge is not an oxidation state: in a salt it's usually smaller, and in an alloy it also counts how the atoms share the space.", "Our own script averages the atoms' charges, and gives any maximum of the density on a bond between two like atoms of a non-metal or metalloid to those atoms.", "Electrons between the atoms, as in an electride, count as an atom's unless the density has a maximum there.", "The values leave out spin–orbit coupling."], "caution": "The crystal's structure or ground state is in some doubt; see the notes after the results.", "structure": {"cell": {"a": 9.881, "b": 10.05, "c": 19.034}, "sites": [["La", "8f", 0.25, 0.25, 0.25], ["La", "8h", 0, 0.1831, 0], ["La", "8i", 0, 0, 0.2301], ["La", "16n", 0.2144, 0, 0.395], ["Au", "16m", 0, 0.2321, 0.3515], ["O", "8d", 0.25, 0, 0.25], ["O", "8g", 0.159, 0, 0]], "relaxed_in": "r²SCAN+rVV10", "starting_structure": "a calculated one from the Alexandria database"}, "values": {"mean_charges_e": {"La": 1.41, "Au": -2.09, "O": -1.44}, "charges_of_unlike_sites_e": {"La1": 1.42, "La2": 1.51, "La3": 1.4, "La4": 1.36}, "mean_basin_volumes_Å3": {"La": 25.8, "Au": 39.1, "O": 14.4}}, "ground_state": {"method": "r²SCAN+rVV10", "program": "our DFT code", "energy_above_hull_meV_per_atom": 39, "magnetic_order": "ferromagnetic", "kind_of_order_is_decided_in_this_method": false}, "notes_on_the_results": {"notes": ["The remaining notes are on the crystal's structure and ground state.", "The magnetic order is undecided, since a rougher run with opposed spins, which are slight within the atomic spheres, ended near or below parallel spins and wasn't followed up. DFT often gives a metal weak moments that the real one lacks, so this one's may not be real."]}, "run_times": {"this_property": ["Our DFT code, r²SCAN+rVV10 single point with Bader charges, 2 runs (18 atoms, 192 k-points, spin-polarised): 86 s to 2.5 min each on 16 vCPUs (AMD EPYC)."]}}